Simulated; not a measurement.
{"formula": "Ba2MnGaS5", "space_group": "Cmc2_1", "property": "effective masses", "method": {"name": "r²SCAN+rVV10 without spin–orbit coupling or phonons, as the bare bands' conductivity masses, averaged over each edge's carriers at 300 K", "program": "The DFT code and BoltzTraP2 26.3.1", "known_error": "We have no test on magnets, whose masses depend strongly on the functional."}, "notes": ["A carrier's mass is the harmonic mean over directions.", "The distance to the next band is the least at one k-point, among the states within 0.1 eV of the edge.", "The moments are held in their order, which a real crystal may have lost at 300 K. Another order, even of nearly the same energy, can halve or double a heavy mass.", "Values are capped at 50 mₑ. A heavier mass is only rough, and the interpolation's noise can make it far too light.", "Coordinates of k are in the reciprocal axes of the conventional cell.", "The remaining notes are on the crystal's structure and ground state.", "r²SCAN+rVV10 can choose the wrong magnetic order, or give one to a crystal that really has none."], "caution": "Some of these results are doubtful; see the notes after them.", "values": {"electron_mass_mₑ": 1.9, "electron_masses_by_direction_mₑ": {"along b": 0.68, "along a": 7.2, "along c": "over 50"}, "electron_density_of_states_mass_mₑ": 3.4, "effective_density_of_conduction_states_at_300_K_per_cm3": 1.6e+20, "conduction_bottom_at": "zone-boundary point k = (0, 0, 0.5)", "distance_to_the_next_conduction_band_of_its_spin_eV": 1.19, "hole_mass_mₑ": 2.0, "hole_masses_by_direction_mₑ": {"along a": 0.7, "along c": 24, "along b": "over 50"}, "hole_density_of_states_mass_mₑ": 4.1, "effective_density_of_valence_states_at_300_K_per_cm3": 2.1e+20, "valence_top_at": "zone-boundary point k = (0, 0, 0.5)", "distance_to_the_next_valence_band_of_its_spin_eV": 0.62}, "structure": {"cell": {"a": 3.966, "b": 17.611, "c": 12.545}, "sites": [["Ba", "4a", 0, 0.1197, 0], ["Ba", "4a", 0, 0.138, 0.3769], ["Mn", "4a", 0, 0.2092, 0.663], ["Ga", "4a", 0, 0.4319, 0.2528], ["S", "4a", 0, 0.0663, 0.6488], ["S", "4a", 0, 0.2913, 0.0445], ["S", "4a", 0, 0.3105, 0.313], ["S", "4a", 0, 0.3389, 0.6836], ["S", "4a", 0, 0.497, 0.8986]], "relaxed_in": "r²SCAN+rVV10", "starting_structure": "a calculated one from the Alexandria database"}, "ground_state": {"method": "r²SCAN+rVV10", "program": "dft", "energy_above_hull_meV_per_atom": 78, "magnetic_order": "antiferromagnetic"}, "notes_on_the_results": {"notes": ["Electrons, whose edge lies at the zone-boundary point k = (0, 0, 0.5): 0.68 mₑ along b, 7.22 along a and 570 along c, with a harmonic mean of 1.86. Their density-of-states mass, with all bands and valleys, is 3.38 mₑ. At the edge's own wavevector, the next band of its spin lies 1.34 eV higher. Among the states within 0.1 eV of the edge, that vertical distance falls to about 1.19 eV.", "Holes, whose edge lies at the zone-boundary point k = (0, 0, 0.5): 0.70 mₑ along a, 23.9 along c and 180 along b, with a harmonic mean of 2.04. Their density-of-states mass, with all bands and valleys, is 4.12 mₑ. At the edge's own wavevector, the next band of its spin lies 0.81 eV lower. Among the states within 0.1 eV of the edge, that vertical distance falls to about 0.62 eV.", "The gap of these bands, 0.16 eV, is well under HSE06's, 0.78, but HSE06 can overstate the gaps of such compounds, so either may be the nearer.", "The real crystal may be a metal, without these band edges.", "The remaining notes are on the crystal's structure and ground state.", "Calculated moments can open a gap as narrow as this crystal's in one that is really a metal, as r²SCAN's do in TaSe₂, though a real gap may also be wider."]}, "run_times": {"this_property": ["r²SCAN+rVV10 single point with band energies, 5 runs (18 atoms, 120 k-points, spin-polarised): from 37 s (bands at 43 k-points) to 2.2 min (bands at 320 k-points) on 16 vCPUs, summing to 7.3 min.", "BoltzTraP2, band interpolation and Boltzmann transport (18 atoms, 4 bands, 534 irreducible k-points): 4 s on 4 vCPUs (Intel Xeon).", "Together these used 2.0 vCPU-hours."]}}